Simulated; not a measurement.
{"formula": "BaSrAg2Sb2", "space_group": "P-3m1", "property": "refractive index and optical absorption", "method": {"name": "r²SCAN+rVV10 by independent particles, moved to HSE06's gap, without excitons, local fields, phonons or spin–orbit coupling", "program": "dft", "known_error": "In our tests on 54 crystals with direct gaps over 1.2 eV, it missed the refractive index measured below the gap by 3% on average, while Abbe numbers were about a quarter too high, and absorption near the edge was often only half the measured."}, "notes": ["If p, d or f levels of Sb form a band edge, spin–orbit coupling mixes them, which can shrink the spread between polarisations.", "The onsets share the error of HSE06's gap. In our tests on 80 compounds of Cu or Ag, HSE06 missed the measured gap by 0.35 eV on average, and was usually too narrow.", "Coordinates of k are in the reciprocal axes of the conventional cell.", "The remaining notes are on the crystal's structure and ground state.", "With spin–orbit coupling a gap in r²SCAN+rVV10 is usually too narrow, so it needn't be nearer the real one than the gap without."], "caution": "Some of these results are doubtful; see the notes after them.", "values": {"refractive_index_at_long_wavelengths": 3.47, "electronic_permittivity": 12.1, "refractive_index_at_589_nm": 4.62, "refractive_index_at_589_nm_by_polarisation": {"across c": 4.83, "along c": 4.17}, "birefringence_at_long_wavelengths": 0.527, "birefringence_at_589_nm": 0.659, "abbe_number": null, "onset_of_direct_absorption_at_1_per_μm_eV": 1.09, "onset_above_band_gap_eV": 0.63, "onset_of_direct_absorption_at_10_per_μm_eV": 1.87, "direct_absorption_at_589_nm_per_μm": 22, "efficiency_of_an_ideal_solar_cell_0.5_μm_thick_by_direct_absorption_percent": 7.8}, "structure": {"cell": {"a": 4.804, "c": 8.856}, "sites": [["Ba", "1a", 0, 0, 0], ["Sr", "1b", 0, 0, 0.5], ["Ag", "2d", "1/3", "2/3", 0.2707], ["Sb", "2d", "1/3", "2/3", 0.7406]], "relaxed_in": "r²SCAN+rVV10", "starting_structure": "a calculated one from the Alexandria database"}, "ground_state": {"method": "r²SCAN+rVV10", "program": "dft", "energy_above_hull_meV_per_atom": 0, "magnetic_order": "none"}, "notes_on_the_results": {"notes": ["Every transition is moved up by 0.28 eV, which makes the least direct gap 1.05 eV, as in HSE06. The band gap in HSE06 is 0.46 eV, and without phonons nothing is absorbed between the two.", "The transition across r²SCAN+rVV10's least direct gap, at a point near k = (0, 0, 0.06), is allowed: its Kane energy 2|p|²/m is 3.31 eV, as a mean over polarisations (5.0 across c and 0.00 along c). That is summed over the 2 transitions within about 0.03 eV of the lowest. Another strong transition lies only 0.05 eV higher, and isn't counted.", "Some polarisation reaches 1 per μm at 1.07 eV, and at 1.84 eV all of them do, a spread of 0.77 eV. By axis, it is first reached at 1.07 eV across c and 1.84 eV along c.", "Up to 8 eV, the mean ε₂, smoothed by 0.1 eV, has a peak of 22 at 2.5 eV.", "Light of 589 nm lies above the direct gap, so the index there is the real part of a complex one, which we haven't tested and which can change fast with the wavelength. The mean index doesn't rise from 656 nm to 486, where it is 4.58 and 4.13, so it has no Abbe number.", "Sunlight (AM1.5G) offers 66.8 mA/cm² above the band gap of 0.46 eV, of which a film 500 nm thick on a mirror, with no reflection at its front, absorbs 43.3 by direct transitions. With only the radiative loss of a perfect absorber with that gap, a film's efficiency would be 7.8%. With so indirect a gap a real film also absorbs with a phonon's help, as silicon does, and could be far more efficient.", "Spin–orbit coupling, which is left out, narrows the least direct gap by 0.18 eV, and may move the onsets by as much. A solar cell's efficiency could be far from this one.", "The remaining notes are on the crystal's structure and ground state.", "In r²SCAN+rVV10, a gap as narrow as this crystal's is often half the real one, or less."]}, "run_times": {"this_property": ["HSE06 single point with band energies (6 atoms, 108 k-points, bands at 3 k-points): 13 s on 16 vCPUs (AMD EPYC).", "r²SCAN+rVV10 single point with independent-particle optics (6 atoms, 243 k-points, 86 bands, k·p interpolation between the k-points): 67 s on 4 vCPUs (Intel Xeon).", "r²SCAN+rVV10 single point with independent-particle optics (6 atoms, 243 k-points, 1 k-point for the optics, 21 empty bands): 33 s on 4 vCPUs (Intel Xeon).", "Together these used 10 vCPU-minutes."]}}